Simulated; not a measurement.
{"formula": "NaEuS2", "space_group": "R-3m", "property": "orbital make-up of the electronic states", "method": {"name": "r²SCAN, with Löwdin's projections of the states", "program": "our DFT code", "known_error": "In our tests on 61 crystals, our DFT code and VASP agreed within 0.05 eV on a centre and 1 point on a share nine times in ten, but another choice of orbitals often changes a share by 10 to 60% of itself, and typically moves a centre by 0.1 eV, or by 0.3 for an early metal's d and 0.7 for a metal's p."}, "notes": ["Our DFT code projects the states on free atoms' orbitals, made orthogonal by Löwdin's method, and our own script averages over energy, so counts and shares are approximate.", "A shell's centre is the mean energy of the middle 80% of its filled states, over all its element's atoms, and its marks are the means around their 10% and 90% points. Its count includes its share of the bonds, so a formally empty shell has one too.", "Energies are from the Fermi level, and states are counted down to −12 eV, or −17 for Eu 5d and S 3p. A shell may have gaps between its marks, so its centre is a mean and needn't be a level. Weight in a distant band can pull a mark far out, and the centre too.", "Densities of states are of both spins, and are converged to about 5%, except beside narrow peaks and in dips. Those at the Fermi level are averaged over about 0.1 eV, so beside a steep edge they take in its tail.", "The rest of the states lies in shells that aren't named, such as most elements' outer s, or in no orbital, as between the atoms. Most metals' empty p shells aren't projected on, so their neighbours' counts and shares take in part of that weight.", "The d shell of Eu is wide enough to take in part of the neighbours' states, so its weight in the filled states and at the Fermi level can be too high.", "These states are calculated without spin–orbit coupling, which would split Eu 4f.", "The remaining notes are on the crystal's structure and ground state.", "r²SCAN can make the volume of a compound of divalent Eu 5% too small. It also binds trivalent Eu too weakly, by about 0.6 eV for each Eu atom beyond its usual error, in our test against measurement.", "r²SCAN can choose the wrong magnetic order in a metal."], "caution": "The crystal's structure or ground state is in some doubt; see the notes after the results.", "structure": {"cell": {"a": 4.108, "c": 19.548}, "sites": [["Na", "3a", 0, 0, 0], ["Eu", "3b", 0, 0, 0.5], ["S", "6c", 0, 0, 0.2437]], "relaxed_in": "r²SCAN", "starting_structure": "a calculated one from the Materials Project"}, "values": {"filled_shells": {"Eu 5d": {"electrons_per_atom": 1.8, "centre_eV": null, "lower_mark_eV": null, "upper_mark_eV": -1.1}, "Eu 4f": {"electrons_per_atom": 6.4, "centre_eV": -0.91, "lower_mark_eV": -1.5, "upper_mark_eV": -0.4}, "S 3p": {"electrons_per_atom": 4.8, "centre_eV": -1.59, "lower_mark_eV": -2.6, "upper_mark_eV": -0.7}}, "states_at_the_fermi_level_per_eV_per_atom": 0.63, "mean_states_per_eV_per_atom_in_ranges_from_the_fermi_level": {"−1.5 to 0 eV": 1.77, "−0.3 to 0 eV": 0.39, "0 to 0.3 eV": 0.58, "0 to 1.5 eV": 0.17}, "shares_at_the_fermi_level_percent": {"Eu 4f": 69, "S 3p": 27, "Eu 5d": 2, "the rest": 2}, "states_at_the_fermi_level_per_eV_per_atom_of_its_element": {"Eu 5d": 0.04, "Eu 4f": 1.75, "S 3p": 0.34}}, "ground_state": {"method": "r²SCAN", "program": "our DFT code", "energy_above_hull_meV_per_atom": 38, "magnetic_order": "ferromagnetic", "kind_of_order_is_decided_in_this_method": false}, "notes_on_the_results": {"notes": ["Part of Eu 5d lies far down, among the s bands, which pull its lower mark down to −11.3 eV, and can pull its centre too, which comes out at −3.47 eV, so neither is given as a value.", "Within 1.5 eV of the Fermi level the density of states, per eV and atom and averaged over about 0.1 eV, is highest (2.99) at −0.75 eV. It stays above half of that from −1.83 to −0.48 eV, which reaches beyond those 1.5 eV. Within 1.5 eV of the Fermi level it is lowest (0.000) at the upper end of that range.", "The remaining notes are on the crystal's structure and ground state.", "Learned potentials relaxed some other structures of this formula and put them higher, and DFT didn't calculate them, so one may still be lower.", "Its Eu has a moment of about 6 μB, which marks it as trivalent, or nearly so. The real trivalent ion has no moment in its ground state, since its orbital moment, which is left out here, cancels its spin. r²SCAN also puts its one empty majority-spin 4f level at or just above the Fermi level, which closes any real gap or makes it far too narrow.", "The magnetic order is undecided, since the lowest states are too close to rank with confidence.", "r²SCAN puts europium's filled 4f states too high, which often closes a gap, and then makes its magnetic order unreliable. In that functional the crystal's electrons nearly fill whole bands, so the real one may well be a semiconductor."]}, "run_times": {"this_property": ["Our DFT code, r²SCAN single point with density of states (4 atoms, 10×10×10 k-mesh, 19×19×19 k-mesh for the density of states, spin-polarised): 31 s on 16 vCPUs (AMD EPYC)."]}}